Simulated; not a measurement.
{"formula": "Li3CrH2O2", "space_group": "Cmmm", "property": "magnetic ground state among collinear orders", "method": {"name": "r²SCAN", "program": "dft", "known_error": "On insulators without a U in our tests, it told rightly whether a magnet has a net moment or is an antiferromagnet in 124 of 135, missed measured ordered moments by 0.4 μB on average, and gave an order to 9 of 22 that really have none. Its competing phases and elements may have used any of our builds. Put on one zero, their energies agreed within 0.13 meV per atom in nine of ten, but about one magnetic run in fifty ended in another state."}, "notes": ["The moments are spins alone, and a site's is that within a sphere whose radius is about 0.4 of its atom's shortest bond."], "caution": "Some of these results are doubtful; see the notes after them.", "values": {"magnetic_order": "antiferromagnetic", "kind_of_order_is_decided_in_this_method": true, "net_moment_μB_per_formula_unit": 0.0, "site_moments_μB": {"Cr": [2.15, -2.15]}, "list_of_orders": [{"order": "the ground state's order (spins opposed in all of the Cr–Cr pairs at 2.88 Å, all at 4.84 Å and none at 5.73 Å)", "energy_meV_per_magnetic_atom": -46}, {"order": "spins opposed in all of the Cr–Cr pairs at 2.88 Å, 3/4 at 4.84 Å and half at 5.73 Å", "energy_meV_per_magnetic_atom": -46}, {"order": "spins opposed in all of the Cr–Cr pairs at 2.88 Å, half at 4.84 Å and all at 5.73 Å", "energy_meV_per_magnetic_atom": -45}, {"order": "spins opposed in all of the Cr–Cr pairs at 2.88 Å, half at 4.84 Å and none at 5.73 Å", "energy_meV_per_magnetic_atom": -45}, {"order": "parallel spins", "energy_meV_per_magnetic_atom": 0}]}, "structure": {"cell": {"a": 5.75, "b": 7.812, "c": 2.848}, "sites": [["Li", "2a", 0, 0, 0], ["Li", "4f", 0.25, 0.25, 0.5], ["Cr", "2b", 0.5, 0, 0], ["O", "4h", 0.2603, 0, 0.5], ["H", "4i", 0, 0.2717, 0]], "relaxed_in": "r²SCAN", "starting_structure": "a calculated one, made by putting other elements into a structure from the Materials Project or the Crystallography Open Database and relaxing it with the learned potential PET-OMat"}, "ground_state": {"method": "r²SCAN", "program": "dft", "energy_above_hull_meV_per_atom": 0}, "notes_on_the_results": {"notes": ["By their coarse meshes of k-points, the list's energies can be several meV off.", "Spins are opposed in all of the Cr–Cr pairs at 2.85 Å.", "This is the lowest state found from 11 collinear starts. The list's distances and energies, per Cr, are from rougher runs with fewer k-points, on the structure relaxed from parallel spins. With the two compared states relaxed and with the full k-points, this state lies 52 meV per Cr below parallel spins. The list leaves out further states, from −44 up.", "Without a U, the gap in r²SCAN of a compound with moments on an open d shell can be several times too narrow."]}}